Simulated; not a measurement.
{"formula": "Ba2Sr6MnTi7O24", "space_group": "Cmm2", "property": "band gap", "method": {"name": "HSE06, without phonons or spin–orbit coupling", "program": "dft", "known_error": "In our tests on 44 magnetic insulators of 3d metals, HSE06 missed the measured gap, mostly an edge of absorption, by 0.7 eV on average, and was usually too wide."}, "notes": ["Excitations within a partly filled d shell can absorb light far below this gap.", "The remaining notes are on the crystal's structure and ground state.", "r²SCAN+U can choose the wrong magnetic order, or give one to a crystal that really has none."], "structure": {"cell": {"a": 11.084, "b": 11.087, "c": 7.844}, "sites": [["Ba", "4d", 0.2485, 0, -0.0021], ["Sr", "4d", 0.2488, 0, 0.4942], ["Sr", "4e", 0, 0.2475, -0.0024], ["Sr", "4e", 0, 0.249, 0.4945], ["Mn", "2a", 0, 0, 0.2481], ["Ti", "2a", 0, 0, 0.74], ["Ti", "2b", 0, 0.5, 0.2467], ["Ti", "2b", 0, 0.5, 0.7422], ["Ti", "4c", 0.25, 0.25, 0.2477], ["Ti", "4c", 0.25, 0.25, 0.7426], ["O", "2a", 0, 0, 0.0044], ["O", "2a", 0, 0, 0.4949], ["O", "2b", 0, 0.5, 0.4988], ["O", "2b", 0, 0.5, 1.0003], ["O", "4c", 0.25, 0.25, 0.4982], ["O", "4c", 0.25, 0.25, 1], ["O", "8f", 0.1218, 0.1241, 0.2532], ["O", "8f", 0.1237, 0.1257, 0.7441], ["O", "8f", 0.1244, 0.3738, 0.2534], ["O", "8f", 0.1242, 0.3738, 0.7448]], "relaxed_in": "r²SCAN+U (U = 1.7 eV on Mn and 1.4 eV on Ti)", "starting_structure": "a calculated one from the Materials Project"}, "values": {"band_gap_eV": 3.16, "gap_type": null, "least_direct_gap_eV": null, "sizes_of_the_largest_moments_within_atomic_spheres_μB": {"Mn": 2.62}}, "ground_state": {"method": "r²SCAN+U", "program": "dft", "energy_above_hull_meV_per_atom": 14, "band_gap_eV": 2.06, "magnetic_order": "antiferromagnetic"}, "notes_on_the_results": {"notes": ["Whether the gap is direct is left open, since the calculated cell, of 80 atoms, is nearly 16 copies of a smaller one, whose bands it folds together."]}, "run_times": {"this_property": ["HSE06 single point with band energies (80 atoms, 2×2×2 k-mesh, bands at 1 k-point, spin-polarised): 95 s on 32 vCPUs (AMD EPYC)."]}}